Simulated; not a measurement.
{"material": "LaRu4B4", "space_group": "P4_2/n (86)", "method": "Plane-wave PAW DFT in our DFT code, on a perfect, fully ordered crystal, which may really be disordered, or stable only at another pressure or temperature. The main method, r²SCAN, relaxed it at 0 K within its space group, and searched its primitive cell for a lower electronic or magnetic state. Its Fermi surface is in r²SCAN, PBEsol, LAK (the meta-GGA of Lebeda, Aschebrock and Kümmel), HSE06 and r²SCAN with spin–orbit coupling, all from that structure and any moments, with no further search. Spin–orbit coupling is left out unless it's named. The interpolated bands were cut into sheets at a row of energies, for a thermal mean at 295 K, and Chambers's formula was summed over the electrons' semiclassical orbits on them, without magnetic breakdown. Except in any section on phonons, the scattering isn't calculated. Every state is assumed to have either the same mean free path λ or the same relaxation time, whose size then cancels from the weak-field Hall coefficient.", "definitions": "The Hall tensor R is that of E = (R B) × J, and is negative for electrons. Its mean is a third of its trace. The Hall density is 1/|eR|, from that mean, and counts the carriers only for a single round pocket. ρλ is the resistivity times an equal path, and its mean is that of the mean conductivity. The Hall mobility is the size of the mean R over the mean resistivity, so in an anisotropic metal it mixes directions. It's left out where the anisotropy is extreme, or puts it above the mobility for every choice of axes. The ballistic conductance is per area of the named plane. x lies along a, y in the plane of a and b, and z at right angles to both.", "tests": "Our tests, as shares of a Hall tensor's largest component (or of 0.5e-10 m³/C, if that is more), for assumed scattering: in the main method, finer meshes and sheets moved about 4,000 metals' tensors at 0 K by a median 0.3%, about one in 100 by over 10%, and the worst by 56%. Our own sum over the triangles stands in for the orbits where the usual sheets failed, where ρλ differs over tenfold between directions, or where the tensors at 0 and 295 K lie very far apart. In PBEsol, VASP with BoltzTraP2 repeated 131 cells of up to 8 atoms within a median 2.5% for equal paths and 5% for equal times, though a tenth were over about 20% off, and the worst 73%. The finer settings moved the mean transverse magnetoresistance at 100 T nm by a median 0.3% of itself and up to 20%, where it's over 0.001%. HSE06's k-mesh is twice as coarse as the others', and neither it nor the phonons' meshes were tested.", "lab_check": "Our Hall coefficients missed their lab check, which was fixed beforehand for equal paths. In 15 nonmagnetic compounds at room temperature, two of them silicides and none an aluminide, the main method's differed from the measured ones by a median 59%, with one sign wrong, and 5 of 14 elements' signs were wrong too. For equal times the compounds' differed by 57%, with no sign wrong. With the phonons' own scattering they differed by 39%, with no sign wrong, in the 14 that gave a value. Most of the measurements are of films or were read off figures, and three doubtful ones were left out. Other studies of three of our worst misses, which we looked for only afterwards, differ from those used by up to tenfold and lie nearer to ours, so these figures may overstate our errors up to twofold.", "series": ["Crystals in P4_2/n with 8 B, 2 La and 8 X in the primitive cell: Hall coefficients"], "doubts": ["Some of these results are doubtful; see the notes after them."], "with_the_phonons'_scattering": "Its phonons weren't calculated, so its stability is unchecked too.", "Hall_coefficient_at_295_K_for_assumed_scattering_1e-10_m3_C": {"r²SCAN": {"equal_mean_free_paths": {"field along a": 6.13, "field along c": 2.15, "mean": 4.8}, "equal_relaxation_times": {"field along a": 9.8, "field along c": 2.34, "mean": 7.31}}, "PBEsol": {"equal_mean_free_paths": {"field along a": 6.03, "field along c": 1.76, "mean": 4.61}, "equal_relaxation_times": {"field along a": 10.1, "field along c": 2.27, "mean": 7.47}}, "LAK": {"equal_mean_free_paths": {"field along a": 6.3, "field along c": 2.33, "mean": 4.97}, "equal_relaxation_times": {"field along a": 9.72, "field along c": 2.52, "mean": 7.32}}, "HSE06": {"equal_mean_free_paths": {"field along a": 7.02, "field along c": 5.72, "mean": 6.59}, "equal_relaxation_times": {"field along a": 8.92, "field along c": 3.61, "mean": 7.15}}, "r²SCAN with spin–orbit coupling": {"equal_mean_free_paths": {"field along a": 6.17, "field along c": 1.75, "mean": 4.7}, "equal_relaxation_times": {"field along a": 10.1, "field along c": 2.07, "mean": 7.41}}}, "its_mean_for_equal_paths": {"sign": "All 5 methods with a value have it positive, though they share that assumption.", "range_across_methods_1e-10_m3_C": 1.98, "as_percent_of_their_mean_size": 39.0}, "from_that_mean": {"r²SCAN": {"sign": "as of holes", "Hall_density_1e22_per_cm3": 1.3, "Hall_density_per_atom": 0.165, "Hall_mobility_for_each_nm_of_path_cm2_V_s": 2.64}, "PBEsol": {"sign": "as of holes", "Hall_density_1e22_per_cm3": 1.35, "Hall_density_per_atom": 0.172, "Hall_mobility_for_each_nm_of_path_cm2_V_s": 2.51}, "LAK": {"sign": "as of holes", "Hall_density_1e22_per_cm3": 1.25, "Hall_density_per_atom": 0.159, "Hall_mobility_for_each_nm_of_path_cm2_V_s": 2.72}, "HSE06": {"sign": "as of holes", "Hall_density_1e22_per_cm3": 0.947, "Hall_density_per_atom": 0.12, "Hall_mobility_for_each_nm_of_path_cm2_V_s": 3.38}, "r²SCAN with spin–orbit coupling": {"sign": "as of holes", "Hall_density_1e22_per_cm3": 1.33, "Hall_density_per_atom": 0.168, "Hall_mobility_for_each_nm_of_path_cm2_V_s": 2.51}}, "by_band_in_r²SCAN_for_equal_paths": {"about": "The bands near the Fermi level, upwards in energy, but for those with next to no part. Two that a screw axis sticks together on a face of the zone count as one.", "bands": [{"percent_of_the_conductivity": 2.8, "part_of_the_mean_Hall_coefficient_1e-10_m3_C": 0.862}, {"percent_of_the_conductivity": 10.9, "part_of_the_mean_Hall_coefficient_1e-10_m3_C": 2.01}, {"percent_of_the_conductivity": 39.3, "part_of_the_mean_Hall_coefficient_1e-10_m3_C": 2.45}, {"percent_of_the_conductivity": 47.0, "part_of_the_mean_Hall_coefficient_1e-10_m3_C": -0.519}]}, "magnetoresistance": {"about": "The rise of the resistivity in a field, in % and to no finer than 0.001, for equal paths. It depends only on the field times the path. A mean is over fields and currents along x, y and z. These values have no lab check.", "transverse_mean": {"r²SCAN": {"100 T nm": 2.3, "1000 T nm": 50.0}, "PBEsol": {"100 T nm": 2.5, "1000 T nm": 52.0}, "LAK": {"100 T nm": 2.1, "1000 T nm": 49.0}, "HSE06": {"100 T nm": 2.0, "1000 T nm": 43.0}, "r²SCAN with spin–orbit coupling": {"100 T nm": 2.0, "1000 T nm": 49.0}}, "longitudinal_mean": {"r²SCAN": {"100 T nm": 1.0, "1000 T nm": 17.0}, "PBEsol": {"100 T nm": 1.1, "1000 T nm": 17.0}, "LAK": {"100 T nm": 0.93, "1000 T nm": 17.0}, "HSE06": {"100 T nm": 0.82, "1000 T nm": 16.0}, "r²SCAN with spin–orbit coupling": {"100 T nm": 0.8, "1000 T nm": 16.0}}, "in_r²SCAN_at_100_T_nm": {"field along x": {"current along x": 1.3, "current along y": 2.6, "current along z": 1.5}, "field along y": {"current along x": 2.6, "current along y": 1.3, "current along z": 1.5}, "field along z": {"current along x": 2.9, "current along y": 2.9, "current along z": 0.49}}}, "Fermi_surface": {"r²SCAN": {"rho_lambda_1e-16_ohm_m2": {"along a": 21.3, "along c": 14.0, "mean": 18.2}, "mean_speed_1e5_m_s": 2.0, "ballistic_conductance_1e15_S_m2": {"(001)": 0.485, "(100)": 0.37, "(110)": 0.378, "(101)": 0.465, "(111)": 0.449}}, "PBEsol": {"rho_lambda_1e-16_ohm_m2": {"along a": 21.4, "along c": 14.3, "mean": 18.4}, "mean_speed_1e5_m_s": 1.84, "ballistic_conductance_1e15_S_m2": {"(001)": 0.478, "(100)": 0.367, "(110)": 0.376, "(101)": 0.458, "(111)": 0.442}}, "LAK": {"rho_lambda_1e-16_ohm_m2": {"along a": 21.5, "along c": 14.2, "mean": 18.3}, "mean_speed_1e5_m_s": 2.06, "ballistic_conductance_1e15_S_m2": {"(001)": 0.478, "(100)": 0.368, "(110)": 0.374, "(101)": 0.461, "(111)": 0.445}}, "HSE06": {"rho_lambda_1e-16_ohm_m2": {"along a": 23.4, "along c": 14.6, "mean": 19.5}, "mean_speed_1e5_m_s": 2.71, "ballistic_conductance_1e15_S_m2": {"(001)": 0.456, "(100)": 0.333, "(110)": 0.35, "(101)": 0.438, "(111)": 0.424}}, "r²SCAN with spin–orbit coupling": {"rho_lambda_1e-16_ohm_m2": {"along a": 22.2, "along c": 14.3, "mean": 18.7}, "mean_speed_1e5_m_s": 1.94, "ballistic_conductance_1e15_S_m2": {"(001)": 0.474, "(100)": 0.357, "(110)": 0.364, "(101)": 0.454, "(111)": 0.437}}}, "at_0_K": {"Hall_coefficient_1e-10_m3_C": {"r²SCAN": {"equal_mean_free_paths": {"field along a": 6.59, "field along c": 0.989, "mean": 4.72}, "equal_relaxation_times": {"field along a": 9.5, "field along c": 1.96, "mean": 6.98}}}, "largest_change_of_a_component_with_finer_meshes_and_sheets_in_r²SCAN": {"equal_mean_free_paths": {"1e-10_m3_C": 0.013, "percent_of_the_largest_component": 0.2}, "equal_relaxation_times": {"1e-10_m3_C": 0.02, "percent_of_the_largest_component": 0.2}}}, "copper_calculated_likewise": {"Hall_coefficient_at_295_K_1e-10_m3_C": {"with_the_phonons'_scattering": {"r²SCAN": -0.399, "PBEsol": -0.389, "RPBE": -0.477}, "equal_mean_free_paths": {"r²SCAN": -0.357, "PBEsol": -0.358, "LAK": -0.35, "HSE06": -0.375}, "equal_relaxation_times": {"r²SCAN": -0.452, "PBEsol": -0.453, "LAK": -0.444, "HSE06": -0.472}}, "transverse_magnetoresistance_at_100_T_nm_percent": {"r²SCAN": 0.027, "PBEsol": 0.027, "LAK": 0.027, "HSE06": 0.028}}, "structure_in_r²SCAN": {"conventional_cell": {"lengths_A": [7.5621, 7.5621, 3.9898], "angles_deg": [90.0, 90.0, 90.0]}, "primitive_vectors_A": [[7.5621, 0.0, 0.0], [0.0, 7.5621, 0.0], [0.0, 0.0, 3.9898]], "fractional_sites": [["La", 0.0, 0.0, 0.0], ["La", 0.5, 0.5, 0.5], ["Ru", 0.8562, 0.3926, 0.8922], ["Ru", 0.1438, 0.6074, 0.8922], ["Ru", 0.1074, 0.3562, 0.3922], ["Ru", 0.8926, 0.6438, 0.3922], ["Ru", 0.6438, 0.1074, 0.6078], ["Ru", 0.3562, 0.8926, 0.6078], ["Ru", 0.3926, 0.1438, 0.1078], ["Ru", 0.6074, 0.8562, 0.1078], ["B", 0.7876, 0.6657, 0.8918], ["B", 0.2124, 0.3343, 0.8918], ["B", 0.8343, 0.2876, 0.3918], ["B", 0.1657, 0.7124, 0.3918], ["B", 0.7124, 0.8343, 0.6082], ["B", 0.2876, 0.1657, 0.6082], ["B", 0.6657, 0.2124, 0.1082], ["B", 0.3343, 0.7876, 0.1082]]}, "notes_on_the_results": {"doubts": ["In HSE06 the program warned of a possible lower state, with a gap or unpaired spins, though true metals can get that warning too. None was searched for."]}, "run_times": ["r²SCAN relaxation of the crystal, with a search for lower electronic states, in our DFT code (18 atoms): 486 s on 32 vCPUs (Intel Xeon).", "r²SCAN Fermi sheets at 295 K, with their orbits in a magnetic field, in our DFT code (18 atoms): 252 s on 16 vCPUs (AMD EPYC).", "r²SCAN Fermi sheets at 0 K, with their orbits in a magnetic field, in our DFT code, 2 runs (18 atoms): 35 to 294 s each on 16 vCPUs (AMD EPYC, Intel Xeon).", "PBEsol Fermi sheets at 295 K, with their orbits in a magnetic field, in our DFT code (18 atoms): 174 s on 16 vCPUs (AMD EPYC).", "LAK Fermi sheets at 295 K, with their orbits in a magnetic field, in our DFT code (18 atoms): 212 s on 16 vCPUs (AMD EPYC).", "HSE06 Fermi sheets at 295 K, with their orbits in a magnetic field, in our DFT code (18 atoms): 170 s on 16 vCPUs (AMD EPYC).", "r²SCAN with spin–orbit coupling Fermi sheets at 295 K, with their orbits in a magnetic field, in our DFT code (18 atoms): 876 s on 16 vCPUs (Intel Xeon)."]}